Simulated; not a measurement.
{"formula": "Ho6MnBi2", "space_group": "P-62m", "property": "magnetic moments under pressure", "method": {"name": "r²SCAN+rVV10, from cells of slightly less and more volume with the shape and atoms relaxed, at 0 K", "program": "our DFT code", "known_error": "In our tests of r²SCAN on three strongly magnetic metals, the net moment's fall with pressure was within 12% of the measured one in two of them, but three times too small in YFe₂, and in 29 crystals whose d ln m/d ln V was 1 or more, another meta-GGA found no magnetic order in half, and typically differed by a factor of two in the rest; none of those tests used our PAW files with 4f in the core."}, "notes": ["The values leave out spin–orbit coupling.", "The remaining notes are on the crystal's structure and ground state.", "Ho is calculated as trivalent, with its 4f electrons held in the core, so their moment and levels are left out. Its PAW file is pslibrary's, regenerated with an added f projector that was set by agreement with VASP.", "The ground state's values with spin–orbit coupling are our DFT code's without it, plus the changes that VASP finds in r²SCAN, since our DFT code can't add it with our PAW files that hold 4f electrons in the core.", "r²SCAN+rVV10 can give a metal moments that are too large, or that the real one lacks, and can choose the wrong order."], "structure": {"cell": {"a": 8.156, "c": 4.329}, "sites": [["Ho", "3f", 0.3993, 0, 0], ["Ho", "3g", 0.763, 0, 0.5], ["Mn", "1a", 0, 0, 0], ["Bi", "2d", "1/3", "2/3", 0.5]], "relaxed_in": "r²SCAN+rVV10", "starting_structure": "a calculated one from the Materials Project"}, "values": {"log_moment_slope_with_log_volume": 0.71, "hydrostatic_bulk_modulus_GPa": 58.9}, "ground_state": {"method": "r²SCAN+rVV10", "program": "our DFT code", "energy_above_hull_meV_per_atom": 0, "magnetic_order_without_4f_moments": "ferrimagnetic"}, "notes_on_the_results": {"notes": ["With 2% less and more volume (steps of 0.02 in ln V), and the shape and atoms relaxed, in the same magnetic order, the pressure changes by +1.23 and −1.13 GPa, which is a bulk modulus of 58.9 GPa. Each 1% of volume changes a by 0.25% and c by 0.49%.", "The integral of the spin density's size, which is 0.99 μB per atom, changes by −1.45% when squeezed and by +1.40% when stretched, so d ln m/d ln V is 0.71. The net moment changes by −0.015 and +0.018 μB per formula unit."]}, "run_times": {"this_property": ["Our DFT code, r²SCAN+rVV10 relaxation in a fixed cell, 7 runs (9 atoms, 432 k-points, spin-polarised): from 34 s (1 step) to 77 s (4 steps) on 16 vCPUs (AMD EPYC), summing to 5.9 min."]}}